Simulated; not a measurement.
{"formula": "Zr7Zn", "space_group": "Fm-3m", "property": "Bader charges", "method": {"name": "r²SCAN, with Bader's analysis of the density", "program": "our DFT code", "known_error": "In our tests on over 100 crystals, our DFT code's and VASP's mean charges of an element differed by 0.01 e in the median, and by about 0.3 e at most, in perchlorates, where our DFT code's match a calculation with all the electrons."}, "notes": ["Sites are numbered by element in the order of the structure's list, and are given only where an element's atoms differ by 0.05 e or more.", "A Bader charge is not an oxidation state: in a salt it's usually smaller, and in an alloy it also counts how the atoms share the space.", "Our own script averages the atoms' charges, and gives any maximum of the density on a bond between two like atoms of a non-metal or metalloid to those atoms.", "Electrons between the atoms, as in an electride, count as an atom's unless the density has a maximum there."], "caution": "The crystal's structure or ground state is in some doubt; see the notes after the results.", "values": {"mean_charges_e": {"Zr": 0.15, "Zn": -1.04}, "charges_of_unlike_sites_e": {"Zr1": -0.21, "Zr2": 0.21}, "mean_basin_volumes_Å3": {"Zr": 22.1, "Zn": 22.7}}, "structure": {"cell": {"a": 8.92}, "sites": [["Zr", "4a", 0, 0, 0], ["Zr", "24d", 0, 0.25, 0.25], ["Zn", "4b", 0.5, 0.5, 0.5]], "relaxed_in": "r²SCAN", "starting_structure": "a calculated one from the Alexandria database"}, "ground_state": {"method": "r²SCAN", "program": "our DFT code", "energy_above_hull_meV_per_atom": 136, "magnetic_order": "none"}, "notes_on_the_results": {"notes": ["The remaining notes are on the crystal's structure and ground state.", "Another structure of this formula, one from Alexandria in space group P4/mmm, lies 68 meV per atom below the crystal."]}, "run_times": {"this_property": ["Our DFT code, r²SCAN single point with Bader charges (8 atoms, 8×8×8 k-mesh): 43 s on 4 vCPUs (Intel Xeon)."]}}